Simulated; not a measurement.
{"step": "SiClI* → SiI* + Cl*", "face": "tetragonal MoSi₂(112)", "about": "Part of a network of reactions for the thermal atomic layer deposition of MoSi2 on itself. The slab was cut from the crystal at rev-vdW-DF2's lattice (a = 3.215, c = 7.867 Å), and is 8.3 Å thick, with its lowest 57% of atoms held and Si outermost. In rev-vdW-DF2 it had the lowest surface energy of 19 endings of 9 low-index faces that aren't polar, each in its smallest cell, at chemical potentials midway between those of the film's equilibria with its two neighbouring solids. In rev-vdW-DF2's tests of this slab with Cl, CO and an adatom, a finer k-mesh than the energies' moved an energy of adsorption by up to 0.02 eV (1.8%), a wider cell (where the site was the same) by 0.03 eV (2.3%), and more held layers by 0.09 eV (7.4%), where the percentages are of those energies' mean size. Its outer atoms shift off their symmetric places, in patterns that lie within 0.02 eV a cell of one another. The film is taken to be this form of the crystal, though it may grow in another, or be amorphous.", "method": "Plane-wave PAW DFT in our DFT code. rev-vdW-DF2 made the structures and vibrations, from starts that learned potentials proposed, and r²SCAN+rVV10, optB88-vdW and RPBE are single points on those structures. optB88-vdW is close kin to rev-vdW-DF2, so their agreement shows little, and RPBE has no dispersion, so it binds large fragments too weakly. A star marks what is adsorbed. Each fragment is alone in its cell on a clean face, where a film that grows is crowded and rough. Energies are electronic, with no zero-point energy unless they say so. The slab is Mo24Si60, with its lowest 48 atoms held, in a cell of 1.24 nm² by 25 Å, with a dipole correction. Its k-mesh is 2×2 shifted for structures and 3×3 for energies, which are extrapolated from a Gaussian smearing of 0.2 eV. Each energy had a search for lower electronic states. rev-vdW-DF2's also tested for a magnet, and the other methods have spin only where it found one. Wavenumbers are with the slab held still, so by the reduced mass the stretch of a bond to one of its atoms is too low, by up to about half where that atom is much the lighter. Reactants and products are each at their lowest found, and apart, from runs that aren't among those timed here. Atoms count as bonded within 1.22 times the sum of their covalent radii plus 0.1 Å, and hollows of different stacking aren't told apart.", "search": "The learned potential PET-MAD began 18 scans and 40 guesses with the bonds half made, and refined the lowest, which it also tried at 24 other places. Another learned potential climbed from 32 copies of the lowest tops. DFT tried 2 of the lowest paths, and a lower one may exist. Moves between sites and conformers are taken to be faster than the step. One calculator jumped between all these structures, which is the likely cause of any warning on its trajectory's energy.", "known_errors": ["Against 15 barriers of small molecules on Ru, Rh, Ir and NiAl, derived from measurements (three are those of functionals that match molecular beams, one of them RPBE), the mean absolute error was 0.41 eV (46% of the mean size) in rev-vdW-DF2, 0.50 (55%) in r²SCAN+rVV10, 0.35 (39%) in optB88-vdW and 0.16 (18%) in RPBE. On average rev-vdW-DF2 put the 7 from the gas 0.56 eV (77%) too low, the 5 splittings on the surface 0.29 eV (31%) too low and the 3 recombinations 0.28 eV (22%) too high. In rev-vdW-DF2, 29 differences between them of over 0.2 eV (0.87 on average) were 58% off, and 86% had the right sign. So rev-vdW-DF2 missed our pass mark (0.2 eV and 25%, with differences under 50% off and 85% right in sign). RPBE met it. Trends between faces are barely tested. No measured case had a halogen, a precursor or a large ligand, or was on Mo or a silicide.", "A random 162 steps were searched again on PET-MAD alone, about three times as hard and from another seed. In rev-vdW-DF2 its top was over 0.1 eV lower (about 14% of a typical barrier) in 24, and that much higher in 11. Only 10 of the lower ones were converged saddles that lead to the products, and those were at most 0.5 eV lower.", "As a test of the program alone, VASP made r²SCAN+rVV10 single points on the same structures for 1099 steps of smaller fragments without spin. Its barriers differed from our DFT code's by a mean 0.004 eV (0.6% of their mean size), and by at most 0.03."], "outcome": "The top is a saddle that was converged on DFT's forces, with a negative curvature along its mode. DFT relaxations from its two sides gave the structures before and after it. Those could stop at 0.05 eV/Å, so either may be a shelf and no true minimum.", "top_above_the_reactants_eV": {"rev-vdW-DF2": 0.28, "r²SCAN+rVV10": 0.37, "optB88-vdW": 0.31, "RPBE": 0.29, "range": "0.09 eV, 29% of their mean size (0.09 eV without RPBE)"}, "reaction_energy_eV": {"rev-vdW-DF2": -0.31, "r²SCAN+rVV10": -0.36, "optB88-vdW": -0.23, "RPBE": -0.45, "range": "0.22 eV, 65% of their mean size (0.13 eV without RPBE)", "signs": "agree"}, "rates": {"about": "By transition-state theory, at kT/h over the highest in free energy of the top and the two sides, with no tunnelling, diffusion or count of equivalent paths. Where two fragments meet, a constant is per site, and is to be multiplied by both coverages. The adsorbate's atoms vibrate harmonically on a rigid slab, with imaginary modes and those under 50 cm⁻¹ raised to that, which understates the entropy of what is loosely bound.", "°C": [200, 300, 400], "forward": {"rev-vdW-DF2_zero_point_change_to_the_top_eV": -0.02, "rev-vdW-DF2_prefactor_over_the_top_at_300_°C_per_s": "2.4e+12", "log10_rate_constant_per_s": {"rev-vdW-DF2": [9.6, 10.1, 10.4], "r²SCAN+rVV10": [8.6, 9.3, 9.7], "optB88-vdW": [9.3, 9.8, 10.2], "RPBE": [9.5, 10.0, 10.4], "range": [1.0, 0.8, 0.7], "range_without_RPBE": [1.0, 0.8, 0.7]}}, "backward": {"rev-vdW-DF2_zero_point_change_to_the_top_eV": 0.0, "rev-vdW-DF2_prefactor_over_the_top_at_300_°C_per_s": "1.6e+12", "log10_rate_constant_per_s": {"rev-vdW-DF2": [6.0, 7.1, 7.8], "r²SCAN+rVV10": [4.5, 5.9, 6.8], "optB88-vdW": [6.5, 7.5, 8.2], "RPBE": [4.4, 5.8, 6.7], "range": [2.1, 1.7, 1.5], "range_without_RPBE": [2.0, 1.6, 1.4]}}}, "in_rev-vdW-DF2": {"apart": {"SiClI*": "Si to 1 Mo and 1 Si", "Cl*": "Cl to 1 Si", "SiI*": "Si to 1 Mo and 4 Si"}, "along_the_path": {"before": {"eV_against_the_top_on_the_structures_mesh": -0.24, "parting_Cl1–Si2_Å": 2.12, "bonded": "Si to 1 Mo and 1 Si"}, "top": {"eV_against_the_top_on_the_structures_mesh": 0.0, "parting_Cl1–Si2_Å": 2.31, "bonded": "Cl to 1 Si; Si to 1 Mo and 2 Si"}, "after": {"eV_against_the_top_on_the_structures_mesh": -0.62, "parting_Cl1–Si2_Å": 3.68, "bonded": "Cl to 1 Si; Si to 1 Mo and 2 Si"}}, "at_the_top": {"bonds_to_the_slab_Å": {"Cl1–Si(s)": [2.59], "Si2–Si(s)": [2.37, 2.77], "Si2–Mo(s)": [2.49]}, "own_bonds_Å": {"Cl1–Si2": 2.31, "Si2–I3": 2.51}, "bader_charge_e": -0.37, "bader_charges_e": {"Cl1": -0.66, "Si2": 0.7, "I3": -0.41}, "work_function_eV": {"clean": 4.58, "with_it": 4.8}, "d_band_centre_of_the_bonded_atoms_when_clean_eV": -0.28, "largest_move_of_a_slab_atom_Å": 0.73, "wavenumbers_cm-1": "66i 23 39 79 120 154 255 293 390", "structure_Å": "Cl1 0.00 0.00 2.33; Si2 2.04 0.28 1.29; I3 3.36 -1.14 2.88; Si(s) -0.32 -1.02 -0.03; Mo(s) 1.55 0.16 -1.15; Si(s) 3.95 -0.64 -0.49; Si(s) 2.91 2.23 0.27"}}, "doubts": ["Some of these results are doubtful; see the notes after them."], "notes_on_the_results": {"doubts": ["SiI* moves distant atoms of the slab by up to 0.43 Å, so its energy may include a change of the face itself."]}, "run_times": ["a search for a fragment's poses with the learned potential PET-MAD (87 atoms): 457 s on 16 vCPUs (AMD EPYC).", "a search for a step's saddles with the learned potential PET-MAD (87 atoms): 491 s on 16 vCPUs (AMD EPYC).", "rev-vdW-DF2 search for a saddle and its ends in our DFT code, with the learned potential PET-MAD choosing the steps (87 atoms): 826 s on 16 vCPUs (AMD EPYC).", "rev-vdW-DF2 relaxation of a slab in our DFT code (84 atoms): 23 s on 16 vCPUs (AMD EPYC).", "rev-vdW-DF2 single point on a slab in our DFT code, with a search for lower electronic states, 3 runs (84 to 87 atoms): 16 to 224 s each on 16 vCPUs (AMD EPYC).", "r²SCAN+rVV10 single point on a slab in our DFT code, with a search for lower electronic states, 2 runs (84 to 87 atoms): 92 to 180 s each on 16 vCPUs (AMD EPYC).", "optB88-vdW single point on a slab in our DFT code, with a search for lower electronic states, 2 runs (84 to 87 atoms): 29 to 49 s each on 16 vCPUs (AMD EPYC).", "RPBE single point on a slab in our DFT code, with a search for lower electronic states, 2 runs (84 to 87 atoms): 41 to 52 s each on 16 vCPUs (AMD EPYC).", "searches for saddles and their ends with a learned potential, and not DFT (87 atoms): 19 s on one shared H100.", "rev-vdW-DF2 force constants of an adsorbate by finite differences in our DFT code (87 atoms): 344 s on 16 vCPUs (AMD EPYC)."]}